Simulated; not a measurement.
{"step": "Cu(dmap)2* → Cu(CH3N(CH3)CH2C(CH3)O)(dmap)* + H*", "covered_by": "Cu*, 40 in the cell, or 21.9 a nm²", "abbreviations": {"dmap": "1-dimethylamino-2-propoxide, C5H12NO"}, "face": "θ-CuAl₂(001)", "about": "Part of a network of reactions for the thermal atomic layer deposition of CuAl2 on itself. The slab was cut from the crystal at rev-vdW-DF2's lattice (a = 6.044, c = 4.870 Å), and is 7.1 Å thick, with its lowest 55% of atoms held and Al outermost. In rev-vdW-DF2 it had the lowest surface energy of 29 endings of 9 low-index faces that aren't polar, each in its smallest cell, at chemical potentials midway between those of the film's equilibria with its two neighbouring solids. In rev-vdW-DF2's tests of this slab with Cl, CO and an adatom, a finer k-mesh than the energies' moved an energy of adsorption by up to 0.07 eV (5.8%), a wider cell (where the site was the same) by 0.02 eV (1.8%), and more held layers by 0.10 eV (8.0%), where the percentages are of those energies' mean size. The film is taken to be this form of the crystal, though it may grow in another, or be amorphous.", "method": "Plane-wave PAW DFT in our DFT code. rev-vdW-DF2 made the structures and vibrations, from starts that learned potentials proposed, and r²SCAN+rVV10, optB88-vdW and RPBE are single points on those structures. optB88-vdW is close kin to rev-vdW-DF2, so their agreement shows little. RPBE has no dispersion, so it binds large fragments too weakly, to the slab and to each other. A star marks what is adsorbed. Energies are electronic, with no zero-point energy unless they say so. PET-MAD ran with D3 dispersion. The slab is Al80Cu30, with its lowest 60 atoms held, in a cell of 1.83 nm² by 27.5 Å, with a dipole correction. Its k-mesh is 2×2 shifted for structures and 3×3 for energies, which are extrapolated from a Gaussian smearing of 0.2 eV. Each energy had a search for lower electronic states. rev-vdW-DF2's also tested for a magnet, and the other methods have spin only where it found one. In a bond or a structure the slab's atoms are marked (s) and the layer's (l), and z is from the slab's highest atom under the layer alone. Atoms count as bonded within 1.22 times the sum of their covalent radii plus 0.1 Å, and hollows of different stacking aren't told apart. Wavenumbers are with the slab held still, so by the reduced mass the stretch of a bond to one of its atoms is too low, by up to about half where that atom is much the lighter. The layer is held still too, so the stretch of a heavy atom's bond to one of its light atoms can be several times too low. The layer serves as the surface. Its atoms stay near their places in the lowest arrangement found in which all touch the slab, and none of the slab's moves by over about 1.8 Å. Each energy is taken against that layer alone. Whatever the equation names is added to the whole layer. Whether such a layer would form, or last at a process's temperature, isn't tested here. Each reactant and product is at its lowest found, in a cell of its own with the whole layer.", "the_layer_alone_in_rev-vdW-DF2": {"copies_by_their_bonds": {"Cu to 1 Al": 15, "Cu to 4 Al": 12, "Cu to 6 Al and 2 Cu": 3, "Cu to 2 Al": 3, "Cu to 3 Al and 1 Cu": 2, "Cu to 3 Al": 2, "Cu to 7 Al and 2 Cu": 1, "Cu to 6 Al and 1 Cu": 1, "Cu to 6 Al": 1}, "contacts_of_bonding_length_between_copies": {"Cu–Cu": 100}, "it_rebuilds_the_face": "It moves atoms of the slab by up to about 1.6 Å."}, "search": "The learned potential PET-MAD began 18 scans and 40 guesses with the bonds half made, and refined the lowest. Another search began from a low pose of Cu(dmap)2* that DFT had relaxed, and DFT also tried pulling that apart. DFT tried only the lowest few paths, and a lower one may exist. Moves between sites are taken to be faster than the step.", "known_errors": ["Against 15 barriers of small molecules on Ru, Rh, Ir and NiAl, derived from measurements (three are those of functionals that match molecular beams, one of them RPBE), the mean absolute error was 0.41 eV (46% of the mean size) in rev-vdW-DF2, 0.50 (55%) in r²SCAN+rVV10, 0.35 (39%) in optB88-vdW and 0.16 (18%) in RPBE. On average rev-vdW-DF2 put the 7 from the gas 0.56 eV (77%) too low, the 5 splittings on the surface 0.29 eV (31%) too low and the 3 recombinations 0.28 eV (22%) too high. In rev-vdW-DF2, 29 differences between them of over 0.2 eV (0.87 on average) were 58% off, and 86% had the right sign. So rev-vdW-DF2 missed our pass mark (0.2 eV and 25%, with differences under 50% off and 85% right in sign). RPBE met it. Trends between faces are barely tested. No measured case had a halogen, a precursor or a large ligand, or was on Mo or a silicide.", "In all 26 whole reactions that were checked against tabulated enthalpies (of metal halides, carbonyls and RuO₄), all four methods put the way from the gaseous precursor to the film too far uphill, by a mean 1.6 to 1.9 eV a molecule (47% to 57% of the mean size). Their spread doesn't show this error, and how it's shared among the steps is unknown.", "That check is of clean faces. Among spectators only two values were checked, water's binding among O on Ru and CO's barrier to burning among O on Rh (with 0.44 of a layer, against the measured 0.5), and the mean absolute error was 0.18 eV (20% of the mean size) in rev-vdW-DF2, 0.33 (37%) in r²SCAN+rVV10, 0.18 (21%) in optB88-vdW and 0.27 (30%) in RPBE. These are too few for a pass.", "A lower arrangement may exist. A fragment that is no step's reactant has seldom had such a start.", "Of 161 random states and tops on covered faces, a search twice as long from another seed found one lower by over 0.1 eV for 29 (18%), by 1.12 eV at most, and only a higher one for 25. It found one for 1 of the 2 that had none.", "In 14 random cases with no spin in the narrower cells, VASP's r²SCAN+rVV10 gave the saddles' heights over their two ends within 0.008 eV of this program's on average (1.0% of their mean size), and 0.04 eV at worst."], "outcome": "The top is a saddle that was converged on DFT's forces, with a negative curvature along its mode. DFT relaxations from its two sides gave the structures before and after it. Those could stop at 0.05 eV/Å, so either may be a shelf and no true minimum.", "top_above_the_reactants_eV": {"covered": {"rev-vdW-DF2": 1.28, "r²SCAN+rVV10": 1.35, "optB88-vdW": 1.31, "RPBE": 1.21, "range": "0.14 eV, 11% of their mean size (0.07 eV without RPBE)"}, "clean": {"rev-vdW-DF2": 1.51, "r²SCAN+rVV10": 1.81, "optB88-vdW": 1.43, "RPBE": 1.34}}, "top_above_the_free_molecule_eV": {"covered": {"rev-vdW-DF2": -2.91, "r²SCAN+rVV10": -3.44, "optB88-vdW": -3.07, "RPBE": -0.61, "range": "2.83 eV, 113% of their mean size (0.53 eV without RPBE)", "signs": "agree"}, "clean": {"rev-vdW-DF2": -3.34, "r²SCAN+rVV10": -3.24, "optB88-vdW": -3.59, "RPBE": -1.3}}, "rise_of_the_top_from_the_clean_face_eV": {"rev-vdW-DF2": 0.42, "r²SCAN+rVV10": -0.2, "optB88-vdW": 0.52, "RPBE": 0.69, "range": "0.89 eV, 195% of their mean size (0.72 eV without RPBE)", "signs": "differ"}, "rates": {"about": "By transition-state theory, at kT/h over the highest in free energy of the top and the two sides, with no tunnelling, diffusion or count of equivalent paths. Where two fragments meet, a constant is per site, and is to be multiplied by both coverages. The adsorbate's atoms vibrate harmonically on a rigid slab, with imaginary modes and those under 50 cm⁻¹ raised to that, which understates the entropy of what is loosely bound. They leave out the layer's own vibrations and the entropy of its arrangements. The products apart have no energy here, so no rise to them is counted.", "°C": [200, 300, 400], "forward": {"rev-vdW-DF2_zero_point_change_to_the_top_eV": -0.23, "rev-vdW-DF2_prefactor_over_the_top_at_300_°C_per_s": "1.7e+13", "log10_rate_constant_per_s": {"rev-vdW-DF2": [1.9, 4.0, 5.4], "r²SCAN+rVV10": [1.2, 3.4, 5.0], "optB88-vdW": [1.6, 3.7, 5.2], "RPBE": [2.6, 4.6, 5.9], "range": [1.4, 1.2, 0.9], "range_without_RPBE": [0.7, 0.6, 0.4]}}, "from_the_gas": {"about": "Of an ideal gas that is trapped at every collision, and then either leaves or takes this step, on 15 sites a nm².", "collisions_per_site_and_s_at_10_Pa": [4900.0, 4500.0, 4100.0], "log10_chance_per_collision": {"rev-vdW-DF2": [0.0, 0.0, 0.0], "r²SCAN+rVV10": [0.0, 0.0, 0.0], "optB88-vdW": [0.0, 0.0, 0.0], "RPBE": [0.0, -0.1, -0.3], "range": [0.0, 0.1, 0.3], "range_without_RPBE": [0.0, 0.0, 0.0]}}}, "in_rev-vdW-DF2": {"apart": {"Cu(dmap)2*": "Cu to 5 Cu; O to 2 Cu (×2); N to 1 Cu"}, "along_the_path": {"before": {"eV_against_the_top_on_the_structures_mesh": -0.72, "parting_C25–H26_Å": 1.13, "bonded": "Cu to 4 Cu; O to 2 Cu; O to 1 Cu; N to 1 Cu"}, "top": {"eV_against_the_top_on_the_structures_mesh": 0.0, "parting_C25–H26_Å": 1.67, "bonded": "Cu to 4 Cu; O to 2 Cu; H to 1 Cu; N to 1 Cu"}, "after": {"eV_against_the_top_on_the_structures_mesh": -0.14, "parting_C25–H26_Å": 2.36, "bonded": "Cu to 4 Cu; O to 2 Cu; H to 3 Cu; N to 1 Cu"}}, "at_the_top": {"bonds_to_the_slab_Å": {"Cu1–Cu(l)": [2.47, 2.55, 2.55, 2.68], "O8–Cu(l)": [1.98, 1.98], "H26–Cu(l)": [1.75], "N31–Cu(l)": [2.13]}, "own_bonds_Å": {"C2–C6": 1.52, "C6–O8": 1.42, "C6–C9": 1.53, "Cu1–N12": 2.2, "C9–N12": 1.48, "N12–C13": 1.48, "N12–C17": 1.48, "C21–C25": 1.51, "Cu1–O27": 2.01, "C25–O27": 1.28, "C25–C28": 1.53, "C28–N31": 1.48, "N31–C32": 1.48, "N31–C36": 1.48}, "bader_charge_e": -0.6, "bader_charges_e": {"Cu1": 0.38, "C2": 0.01, "C6": 0.53, "O8": -1.07, "C9": 0.29, "N12": -0.94, "C13": 0.32, "C17": 0.29, "C21": -0.0, "C25": 0.79, "O27": -1.14, "C28": 0.31, "N31": -0.94, "C32": 0.28, "C36": 0.3}, "work_function_eV": {"the_layer_alone": 4.73, "with_it": 3.63}, "wavenumbers_cm-1": "585i 43 53 59 60 70 85 96 116 128 134 150 156 164 174 175 181 204 210 239 240 247 261 272 276 294 303 307 335 339 375 406 447 450 456 458 505 549 558 566 771 812 821 833 842 891 915 920 939 989 991 997 1008 1014 1052 1062 1073 1082 1084 1104 1124 1152 1156 1168 1171 1222 1230 1251 1260 1280 1296 1330 1341 1343 1353 1386 1388 1391 1394 1396 1400 1413 1419 1423 1425 1426 1431 1432 1434 1437 1442 1446 1450 1457 2828 2836 2854 2868 2880 2882 2882 2884 2887 2916 2932 2972 2981 2986 2988 2990 3003 3012 3014 3017 3022 3055 3066", "structure_Å": "Cu1 0.00 0.00 3.59; C2 4.29 -1.89 5.01; H3 4.43 -2.43 5.96; H4 5.14 -1.19 4.89; H5 4.32 -2.61 4.18; C6 2.98 -1.11 4.99; H7 2.97 -0.41 5.85; O8 2.84 -0.33 3.82; C9 1.81 -2.09 5.12; H10 1.94 -2.72 6.02; H11 1.84 -2.76 4.24; N12 0.46 -1.47 5.16; C13 0.24 -0.83 6.47; H14 0.94 0.01 6.60; H15 -0.78 -0.44 6.52; H16 0.39 -1.56 7.29; C17 -0.55 -2.54 4.98; H18 -1.56 -2.11 5.01; H19 -0.41 -3.01 3.99; H20 -0.46 -3.31 5.77; C21 -2.83 1.62 5.12; H22 -2.92 1.42 6.20; H23 -3.67 2.26 4.81; H24 -2.90 0.65 4.60; C25 -1.48 2.26 4.86; H26 -1.66 2.73 3.26; O27 -0.44 1.51 4.84; C28 -1.35 3.68 5.39; H29 -2.34 4.16 5.32; H30 -1.08 3.62 6.46; N31 -0.40 4.55 4.67; C32 1.01 4.14 4.92; H33 1.24 4.20 6.00; H34 1.18 3.12 4.56; H35 1.67 4.83 4.37; C36 -0.58 5.94 5.13; H37 -0.39 6.01 6.22; H38 -1.60 6.27 4.91; H39 0.12 6.59 4.60; Cu(l) -0.43 1.85 1.89; Cu(l) 1.88 -1.07 2.25; Cu(l) -0.25 -0.46 1.17; Cu(l) -2.39 0.01 2.37; Cu(l) 4.17 0.37 2.54; Cu(l) -2.81 2.64 1.94; Cu(l) -0.87 4.29 2.60"}}, "doubts": ["Some of these results are doubtful; see the notes after them."], "notes_on_the_results": {"doubts": ["Cu(dmap)2* moves distant atoms of the slab or the layer by up to 0.91 Å, so its energy may include a change of the face itself.", "Cu(dmap)2* is 0.25 eV higher in rev-vdW-DF2 in the lowest pose found with no bond past the usual limit.", "Cu(dmap)2* on the clean face is 0.27 eV higher in rev-vdW-DF2 in the lowest pose found with no bond past the usual limit.", "The top moves distant atoms of the slab or the layer by up to 0.85 Å, so its energy may include a change of the face itself.", "The layer itself may not last. In rev-vdW-DF2 a structure of it in which one of the slab's atoms left its site lay 0.98 eV lower, and was set aside."]}, "run_times": ["a search for a fragment's layers with the learned potential PET-MAD (153 atoms): 6,309 s on 16 vCPUs (AMD EPYC).", "anneals by molecular dynamics, and relaxations with a learned potential, and not DFT (150 atoms): 49 s on one shared H100.", "relaxations with a learned potential, and not DFT (150 atoms): 2 s on one shared H100.", "rev-vdW-DF2 relaxation of a slab in our DFT code, 5 runs (150 atoms): 393 to 1,062 s each on 16 vCPUs (AMD EPYC, Intel Xeon).", "a run of our DFT code that needed more memory, 4 runs (150 to 189 atoms): 326 to 640 s each on 16 vCPUs (AMD EPYC, Intel Xeon).", "rev-vdW-DF2 single point on a slab in our DFT code, with a search for lower electronic states, 4 runs (150 to 189 atoms): 374 to 579 s each on 32 vCPUs (AMD EPYC, Intel Xeon).", "a search for a fragment's poses with the learned potential PET-MAD (189 atoms): 4,950 s on 16 vCPUs (Intel Xeon).", "a search for a step's saddles with the learned potential PET-MAD, 2 runs (189 atoms): 1,883 to 3,667 s each on 16 vCPUs (AMD EPYC, Intel Xeon).", "rev-vdW-DF2 search for a saddle and its ends in our DFT code, with the learned potential PET-MAD choosing the steps, 3 runs (189 atoms): 2,615 to 8,143 s each on 16 vCPUs (AMD EPYC).", "r²SCAN+rVV10 single point on a slab in our DFT code, with a search for lower electronic states, 3 runs (150 to 189 atoms): 409 to 551 s each on 16 vCPUs (Intel Xeon).", "optB88-vdW single point on a slab in our DFT code, with a search for lower electronic states, 3 runs (150 to 189 atoms): 139 to 194 s each on 16 vCPUs (AMD EPYC, Intel Xeon).", "RPBE single point on a slab in our DFT code, with a search for lower electronic states, 3 runs (150 to 189 atoms): 112 to 567 s each on 16 vCPUs (Intel Xeon).", "rev-vdW-DF2 single point on a slab in our DFT code, with a search for lower electronic states, 2 runs (150 atoms): 69 to 130 s each on 16 vCPUs (AMD EPYC, Intel Xeon).", "rev-vdW-DF2 force constants of an adsorbate by finite differences in our DFT code, 7 runs (189 atoms): 1,809 to 3,309 s each on 16 vCPUs (AMD EPYC, Intel Xeon)."]}